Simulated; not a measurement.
{"formula": "LiMnVF6", "space_group": "P4_2nm", "property": "surface energy and band edges", "of": {"face": "(1 1 0)", "termination": "F, with 2 F at 0.65 Å beneath it as cut"}, "method": {"name": "r²SCAN+U (U = 1.7 eV on Mn and 1 eV on V) on a slab", "program": "dft", "known_error": "Magnets with a gap are untested, and on ten faces of other crystals ionisation energies were on average 0.8 eV too low in r²SCAN and 0.4 eV off in HSE06, and up to 1.7 and 1.1 too low. No slab in those tests had a U."}, "notes": ["The slab was started in the crystal's magnetic order, and no other was tried at the face.", "The band edges are the crystal's own, and leave out the face's states in the gap.", "The moments are sizes, for each element's outermost atoms, however deep those lie. Each is within a sphere whose radius is about 0.4 of its atom's shortest bond, so a change in that bond at the face changes the value by that alone.", "The cut isn't flat, but goes round some atoms.", "The cut breaks 6.4 Li–F (2.03 to 2.09 Å) and 6.4 Mn–F (2.08 to 2.12 Å) bonds per nm², for the two new faces together.", "The slab is bare and stoichiometric. A learned potential (PET-OMat) chose its cut and starting positions, from which r²SCAN+U relaxed it, with its middle held. A reconstruction may have been missed.", "The remaining notes are on the crystal's structure and ground state.", "A real form can lie above another if it is made at high pressure or temperature. DFT can also misrank two forms, as r²SCAN puts rutile above anatase, and hcp Co above bcc.", "In our tests on five chlorides and bromides, the gap in r²SCAN with a U was up to 1.5 eV too narrow. We have tested no fluoride, whose gap may be several eV too narrow.", "r²SCAN+U can choose the wrong magnetic order, or give one to a crystal that really has none."], "caution": "Some of these results are doubtful; see the notes after them.", "structure": {"cell": {"a": 4.722, "c": 9.406}, "sites": [["Li", "2a", 0, 0, 0], ["Mn", "2a", 0, 0, 0.3339], ["V", "2a", 0, 0, 0.6676], ["F", "4c", 0.1885, 0.1885, 0.8272], ["F", "4c", 0.1965, 0.1965, 0.5128], ["F", "4c", 0.2107, 0.2107, 0.1648]], "relaxed_in": "r²SCAN+U (U = 1.7 eV on Mn and 1 eV on V)", "starting_structure": "a measured one from the Crystallography Open Database", "slab": {"atoms": 108, "thickness_A": 20.0, "surface_cell": {"a": 6.68, "b": 9.41, "gamma": 90.0}}}, "values": {"surface_energy_J_per_m2": 0.54, "ionisation_energy_eV": 7.24, "electron_affinity_eV": 5.37, "gap_at_face_eV": 1.03, "filled_surface_states_above_valence_top_eV": 0.84, "tensile_surface_stress_averaged_over_directions_N_per_m": 0.4, "outer_atoms_move_out_from_slab_middle_A": {"F": -0.1}, "moment_within_spheres_of_topmost_atoms_μB": {"Mn": 4.18, "V": 1.46}, "their_moment_within_spheres_in_the_crystal_μB": {"Mn": 4.23, "V": 1.53}}, "ground_state": {"method": "r²SCAN+U", "program": "dft", "energy_above_hull_meV_per_atom": 8, "magnetic_order": "antiferromagnetic"}, "notes_on_the_results": {"notes": ["Those differ slightly, which adds to the error of any difference between the runs, and can by itself fail a check.", "A calculation of the band edges in HSE06 failed.", "In the slab's middle, the orbitals that have a U started from the crystal's own filling. Near its faces they went on from a thinner slab's, which had started from that too. The free atoms were slightly shaken. Some or all of the outer V ions ended in another filling than the crystal's. The outer ions' other fillings weren't searched, and one may lie lower.", "The remaining notes are on the crystal's structure and ground state.", "The crystal lies 8 meV per atom above another structure of this formula, a measured one (COD 4030184) in space group P321."]}, "run_times": {"this_property": ["The learned potential PET-OMat, first guess at the structure, which DFT may not use (18 atoms): 11 s on 4 vCPUs (AMD EPYC).", "The learned potential PET-OMat, screening and relaxations of candidate slabs, 5 runs: from 41 s (at most 96 atoms, 1 face) to 4.6 min (at most 96 atoms, 12 faces) on 16 vCPUs, summing to 9.5 min.", "r²SCAN+U relaxation in a fixed cell, 6 runs (spin-polarised): from 21 s (18 atoms, 72 k-points, 5 steps) to 19 min (108 atoms, 6 k-points, cell with vacuum, 11 steps) on 16 vCPUs, summing to 29 min.", "r²SCAN+U single point, 4 runs (18 atoms, spin-polarised): from 33 s (75 k-points) to 61 s (90 k-points) on 4 vCPUs (Intel Xeon), summing to 3.2 min.", "r²SCAN+U single point, 13 runs (spin-polarised): from 14 s (54 atoms, 6 k-points, cell with vacuum) to 64 min (90 atoms, 72 k-points, cell with vacuum) on 16 vCPUs, summing to 2.3 h.", "r²SCAN+U single point with band energies, 2 runs (15 k-points, spin-polarised, cell with vacuum): 5.9 min (90 atoms, bands at 22 k-points) and 7.4 min (108 atoms, bands at 17 k-points) on 16 vCPUs (Intel Xeon).", "r²SCAN+U single point with band energies (18 atoms, 75 k-points, bands at 1 k-point, spin-polarised): 39 s on 4 vCPUs (Intel Xeon).", "HSE06 single point with band energies (18 atoms, 75 k-points, bands at 3 k-points, spin-polarised): 63 s on 16 vCPUs (Intel Xeon).", "HSE06 single point, with its SCF unconverged, 2 runs (72 atoms, 6 k-points, spin-polarised, cell with vacuum): 16 to 30 min each on 32 vCPUs (Intel Xeon).", "r²SCAN+U single point, with its SCF unconverged (54 atoms, 25 k-points, spin-polarised, cell with vacuum): 22 min on 16 vCPUs (Intel Xeon).", "r²SCAN+U single point, with its SCF unconverged (54 atoms, 25 k-points, spin-polarised, cell with vacuum): 3.5 h on 32 vCPUs (Intel Xeon).", "r²SCAN+U single point (54 atoms, 25 k-points, spin-polarised, cell with vacuum): 3.3 min on 16 vCPUs (AMD EPYC).", "r²SCAN+U single point (54 atoms, 144 k-points, spin-polarised, cell with vacuum): 84 min on 32 vCPUs (Intel Xeon).", "HSE06 single point (54 atoms, 6 k-points, spin-polarised, cell with vacuum): 93 min on 16 vCPUs (Intel Xeon).", "Together these used 266 vCPU-hours.", "These runs were for 5 cuts of its faces together."]}}